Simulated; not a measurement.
{"formula": "Cs3MgBr5", "space_group": "I4/mcm", "property": "spin–orbit splittings at the band edges", "method": {"name": "r²SCAN with spin–orbit coupling", "program": "dft", "known_error": "In our tests on 11 semiconductors with no atom heavier than tellurium, r²SCAN's split-off energies were typically 5% under the measured ones (in Carrier and Wei, arXiv:cond-mat/0403409), while its gaps are usually too narrow, and its spin splittings have had only one test against measurement (Sakano et al., arXiv:1205.3005)."}, "notes": ["The bands, and so the gap, were made self-consistent with spin–orbit coupling, with no atom moved.", "The crystal has an inversion, which with time reversal keeps every level twofold, so no band's spins are split.", "The remaining notes are on the crystal's structure and ground state.", "The gap of a halide in r²SCAN+rVV10 is typically 25 to 35% too narrow, by our tests."], "values": {"r²SCAN_gap_without_the_coupling_eV": 4.67, "r²SCAN_gap_with_the_coupling_eV": 4.55, "valence_top_at": "Γ", "conduction_bottom_at": "Γ", "valence_spin_splitting_meV": 0, "valence_spin_splitting_coefficient_α_eV_Å": 0, "conduction_spin_splitting_meV": 0, "conduction_spin_splitting_coefficient_α_eV_Å": 0}, "structure": {"cell": {"a": 9.452, "c": 15.511}, "sites": [["Cs", "4a", 0, 0, 0.25], ["Cs", "8h", 0.1567, 0.6567, 0], ["Mg", "4b", 0, 0.5, 0.25], ["Br", "4c", 0, 0, 0], ["Br", "16l", 0.1485, 0.6485, 0.3456]], "relaxed_in": "r²SCAN+rVV10", "starting_structure": "a calculated one from the Alexandria database"}, "ground_state": {"method": "r²SCAN+rVV10", "program": "dft", "energy_above_hull_meV_per_atom": 14, "magnetic_order": "none"}, "notes_on_the_results": {"notes": ["Without the coupling, neither edge is a threefold level that lies clear of the other bands, so no split-off energy is given."]}, "run_times": {"this_property": ["r²SCAN single point, 2 runs (18 atoms): 24 s (16 k-points) and 29 s (75 k-points) on 4 vCPUs (Intel Xeon).", "r²SCAN single point with band energies, 2 runs (18 atoms, 16 k-points): 8 s (bands at 33 k-points) and 10 s (bands at 24 k-points) on 16 vCPUs.", "r²SCAN single point with band energies (18 atoms, 16 k-points, bands at 10 k-points): 24 s on 4 vCPUs (Intel Xeon).", "r²SCAN+SOC single point with band energies (18 atoms, 16 k-points, with a search for the band edges over many further k-points): 14 s on 16 vCPUs (AMD EPYC).", "Together these used 14 vCPU-minutes."]}}